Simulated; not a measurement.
{"formula": "NaAgZrS3", "space_group": "P2_1/m", "property": "band gap", "method": {"name": "HSE06, without phonons or spin–orbit coupling, but for the values that name the coupling", "program": "dft", "known_error": "In our tests on nine compounds of Cu with an early transition metal, HSE06 was usually too wide, by 0.3 eV on average, and in two such oxides of Ag it was within 0.25."}, "notes": ["HSE06's band edges were sought on its k-mesh, at points where the ground state's bands lie at or near their edges, and where its own levels pointed to a narrower gap. So a place that symmetry doesn't fix is usually taken from those bands, and is only rough.", "Coordinates of k are in the reciprocal axes of the conventional cell."], "values": {"band_gap_eV": 2.15, "gap_type": "indirect, but nearly direct", "valence_top_at": "Γ", "conduction_bottom_at": "near k = (0.26, 0, −0.53)", "least_direct_gap_eV": 2.17, "least_direct_gap_at": "zone-boundary point k = (0.5, 0, −0.5)", "band_gap_with_spin_orbit_eV": 2.15}, "structure": {"cell": {"a": 7.223, "b": 3.797, "c": 9.921, "beta": 104.24}, "sites": [["Na", "2e", 0.1352, 0.25, 0.1547], ["Ag", "2e", 0.8513, 0.25, 0.4434], ["Zr", "2e", 0.3595, 0.25, 0.8203], ["S", "2e", 0.0158, 0.25, 0.7013], ["S", "2e", 0.5146, 0.25, 0.3047], ["S", "2e", 0.7069, 0.25, 0.0088]], "relaxed_in": "r²SCAN", "starting_structure": "a calculated one from the Alexandria database"}, "ground_state": {"method": "r²SCAN", "program": "dft", "energy_above_hull_meV_per_atom": 21, "band_gap_eV": 1.55, "magnetic_order": "none"}, "notes_on_the_results": {"notes": ["Spin–orbit coupling doesn't change the gap in r²SCAN on this structure, and so is taken not to change HSE06's."]}, "run_times": {"this_property": ["HSE06 single point with band energies (12 atoms, 36 k-points, bands at 3 k-points): 12 s on 16 vCPUs (AMD EPYC).", "r²SCAN+SOC single point with band energies (12 atoms, 36 k-points, with a search for the band edges over many further k-points): 7 s on 16 vCPUs (AMD EPYC).", "Together these used 5.1 vCPU-minutes.", "Of these, the runs added for a study of the band edges with spin–orbit coupling (methods run: r²SCAN+SOC) used 1.9 vCPU-minutes.", "A calculation may also rest on runs that weren't added for it."]}}